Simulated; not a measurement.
{"formula": "Ca5Ge3O11", "space_group": "P-1", "property": "infrared spectrum", "method": {"name": "r²SCAN, from the harmonic vibrations at Γ and the Born charges", "program": "dft", "known_error": "In our tests of r²SCAN on 200 measured infrared and Raman lines of 41 crystals, half of the frequencies were within 1.6% and nine in ten within 7%, soft ones worst, but no intensity was compared with a measurement."}, "notes": ["By symmetry, the optical modes are 57Ag, seen in Raman spectra alone; and 54Au, seen in infrared spectra alone.", "The lines are at their harmonic, transverse frequencies. Stability away from Γ wasn't calculated. Only some are described one by one, mostly the strongest. Intensities are areas, averaged over directions and for a mole of the formula as it's written. A relative one has the largest as 100, and is null where symmetry forbids the line. Only the main shares of the kinetic energy are given. A line with no motion named may still stretch bonds.", "The remaining notes are on the crystal's structure and ground state.", "The gap in r²SCAN is typically 20 to 30% too narrow, by our tests."], "structure": {"cell": {"a": 6.959, "b": 6.983, "c": 11.016, "alpha": 85.4, "beta": 84.54, "gamma": 77.55}, "sites": [["Ca", "2i", 0.0044, 0.0318, 0.2433], ["Ca", "2i", 0.0753, 0.4511, 0.7543], ["Ca", "2i", 0.289, 0.7013, 0.0043], ["Ca", "2i", 0.3177, 0.6741, 0.4934], ["Ca", "2i", 0.4589, 0.0941, 0.7673], ["Ge", "2i", 0.194, 0.1829, 0.4636], ["Ge", "2i", 0.2063, 0.2138, 0.0158], ["Ge", "2i", 0.4536, 0.4268, 0.2674], ["O", "2i", 0.0103, 0.6868, 0.8948], ["O", "2i", 0.025, 0.7119, 0.6053], ["O", "2i", 0.1322, 0.1525, 0.8766], ["O", "2i", 0.165, 0.1577, 0.6211], ["O", "2i", 0.2473, 0.578, 0.2114], ["O", "2i", 0.2833, 0.9664, 0.3876], ["O", "2i", 0.2934, 0.994, 0.1027], ["O", "2i", 0.3657, 0.3415, 0.4237], ["O", "2i", 0.3737, 0.3617, 0.9629], ["O", "2i", 0.3996, 0.778, 0.7956], ["O", "2i", 0.4089, 0.427, 0.6695]], "relaxed_in": "r²SCAN", "starting_structure": "a measured one from the Crystallography Open Database"}, "values": {"infrared_active_lines": 54, "strongest_line_cm-1": 702, "its_intensity_km_per_mol": 1127, "total_intensity_km_per_mol": 11135, "highest_polar_longitudinal_frequency_cm-1": 849, "lines": [{"frequency_cm-1": 30, "symmetry": "Ag", "relative_intensity": null, "raman_active": true, "kinetic_energy": "Ca 40%, Ge 33%, O 26%"}, {"frequency_cm-1": 353, "symmetry": "Au", "relative_intensity": 72, "raman_active": false, "kinetic_energy": "O 66%, Ge 18%, Ca 16%"}, {"frequency_cm-1": 358, "symmetry": "Au", "relative_intensity": 47, "raman_active": false, "kinetic_energy": "O 83%", "motion": "bends Ge₂O₇ groups"}, {"frequency_cm-1": 382, "symmetry": "Au", "relative_intensity": 55, "raman_active": false, "kinetic_energy": "O 80%"}, {"frequency_cm-1": 691, "symmetry": "Au", "relative_intensity": 41, "raman_active": false, "kinetic_energy": "O 86%", "motion": "stretches Ge–O antisymmetrically"}, {"frequency_cm-1": 702, "symmetry": "Au", "relative_intensity": 100, "raman_active": false, "kinetic_energy": "O 88%", "motion": "stretches Ge–O antisymmetrically"}, {"frequency_cm-1": 737, "symmetry": "Au", "relative_intensity": 76, "raman_active": false, "kinetic_energy": "O 84%, Ge 16%", "motion": "stretches Ge–O antisymmetrically"}, {"frequency_cm-1": 742, "symmetry": "Au", "relative_intensity": 53, "raman_active": false, "kinetic_energy": "O 83%, Ge 17%", "motion": "stretches Ge–O antisymmetrically"}, {"frequency_cm-1": 811, "symmetry": "Au", "relative_intensity": 39, "raman_active": false, "kinetic_energy": "O 78%, Ge 21%", "motion": "stretches Ge–O antisymmetrically"}, {"frequency_cm-1": 822, "symmetry": "Au", "relative_intensity": 8, "raman_active": false, "kinetic_energy": "O 81%, Ge 18%", "motion": "stretches Ge–O antisymmetrically"}], "all_absorbing_lines_cm-1": [59, 92, 96, 110, 115, 126, 142, 142, 156, 180, 185, 188, 200, 206, 210, 213, 234, 240, 245, 249, 252, 258, 264, 280, 288, 291, 302, 314, 320, 334, 342, 353, 358, 367, 382, 390, 397, 401, 408, 419, 429, 447, 523, 691, 702, 706, 737, 742, 750, 765, 783, 794, 811, 822], "their_relative_intensities": [4, 3, 2, 0, 6, 6, 7, 7, 5, 3, 24, 13, 8, 4, 2, 11, 0, 10, 33, 26, 29, 17, 5, 12, 0, 10, 17, 5, 19, 5, 18, 72, 47, 12, 55, 12, 37, 21, 9, 0, 3, 16, 19, 41, 100, 19, 76, 53, 25, 4, 7, 2, 39, 8]}, "ground_state": {"method": "r²SCAN", "program": "dft", "energy_above_hull_meV_per_atom": 10, "magnetic_order": "none"}, "notes_on_the_results": {"notes": ["The Born charges, as means over directions and each element's atoms, are 2.43 for Ca, 3.03 for Ge and −1.93 for O."]}, "run_times": {"this_property": ["r²SCAN DFPT Γ-point phonons, permittivity and Born charges with their ground state (38 atoms, 18 k-points, 32-point k-mesh for the field's response in a reduced basis): 29 min on 16 vCPUs (AMD EPYC)."]}}